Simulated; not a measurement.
{"formula": "Cs7NbIn3As5", "space_group": "P-1", "property": "relaxed structure and formation energy", "method": {"name": "r²SCAN+rVV10", "program": "dft"}, "notes": ["The hull is built from a list of measured and predicted phases of these elements, in the same method. Most of those were relaxed by a learned potential and then loosely by DFT, which in a few left the potential's cell as it was.", "In our tests the cohesive energies of 22 transition metals missed by 0.4 eV per atom on average, and a compound carries its elements' errors in proportion.", "A label such as Cs1 counts that element's sites, in the structure's order.", "The formation energy is relative to bcc Cs, bcc Nb, fcc In and grey As.", "Our list of phases has no other structure of this formula, so none was compared.", "The gap in r²SCAN+rVV10 is typically 20 to 30% too narrow, by our tests."], "values": {"formation_energy_eV_per_atom": -0.639, "energy_above_hull_meV_per_atom": 0, "cohesive_energy_eV_per_atom": 2.86, "band_gap_eV": 1.37, "gap_is_direct": false, "least_direct_gap_eV": 1.42, "density_g_per_cm3": 4.67, "volume_Å3_per_atom": 38.72, "magnetic_order": "none", "dimensions_of_bonding": 3, "is_polar": false, "nearest_neighbours_Å": {"Nb–As": 2.4, "In–As": 2.79, "Cs–As": 3.52}, "neighbours": {"Cs1": "4 As at 3.57 to 4.46 Å, 2 In at 4.07 and 4.28 Å and 5 Cs at 4.14 to 4.54 Å [1 more As at 4.80 Å]", "Cs2": "4 As at 3.61 to 3.99 Å, 2 In at 3.70 and 3.82 Å and 1 Cs at 3.95 Å [CsAs₄, all to one side, with angles of 66 to 159°]", "Cs3": "4 As (3 at 3.67 to 3.78 and 1 at 4.24 Å), 4 In at 3.71 to 4.13 Å and 3 Cs (1 at 3.76, 1 at 3.90 and 1 at 4.14 Å)", "Cs4": "6 As at 3.53 to 4.35 Å, 1 Nb at 3.88 Å, 5 Cs at 3.91 to 4.57 Å and 2 In at 4.01 and 4.32 Å", "Cs5": "5 As at 3.52 to 3.95 Å, 3 In (1 at 3.55, 1 at 3.66 and 1 at 3.71 Å), 1 Nb at 3.64 Å and 3 Cs (1 at 3.76, 1 at 3.91 and 1 at 3.92 Å)", "Cs6": "5 As at 3.73 to 4.28 Å, 1 Nb at 3.84 Å, 3 Cs (1 at 3.90, 1 at 4.23 and 1 at 4.29 Å) and 2 In at 3.93 and 4.09 Å", "Cs7": "4 As at 3.56 to 4.08 Å, 1 Cs at 3.92 Å and 1 In at 4.07 Å [CsAs₄, with angles of 86 to 142°]", "Nb": "4 As at 2.40 to 2.54 Å [NbAs₄ tetrahedron]", "In1 and In3": "3 As at 2.79 to 2.89 Å [InAs₃ trigonal pyramid]", "In2": "3 As (1 at 2.80, 1 at 2.84 and 1 at 2.91 Å), 1 Nb at 3.37 Å and 1 Cs at 3.55 Å [InAs₃, with angles of 92, 98 and 99°]", "As1": "3 In (1 at 2.86, 1 at 2.89 and 1 at 2.91 Å) and 7 Cs at 3.61 to 4.28 Å", "As2 and As3": "1 Nb at 2.49 to 2.54 Å, 2 In at 2.79 to 2.87 Å and 6 Cs at 3.52 to 4.35 Å", "As4": "1 Nb at 2.53 Å, 2 In at 2.80 and 2.85 Å and 6 Cs at 3.65 to 4.46 Å", "As5": "1 Nb at 2.40 Å and 7 Cs at 3.53 to 3.96 Å"}, "shortest_distances_of_other_pairs_Å": {"In–In": 3.71}, "lowest_mixture_of_other_formulas": [{"formula": "Cs12NbIn6As9", "space_group": "P-1", "share_of_atoms": 0.738, "formation_energy_eV_per_atom": -0.647, "structure_is_from": "the Materials Project"}, {"formula": "Cs6InAs3", "space_group": "P2_1/m", "share_of_atoms": 0.19, "formation_energy_eV_per_atom": -0.614, "structure_is_from": "the Materials Project"}, {"formula": "Nb2As", "space_group": "Pnnm", "share_of_atoms": 0.054, "formation_energy_eV_per_atom": -0.661, "structure_is_by_analogy": true}, {"formula": "Cs2In3", "space_group": "I4/mmm", "share_of_atoms": 0.017, "formation_energy_eV_per_atom": -0.314, "structure_is_from": "the Materials Project"}], "energy_above_that_mixture_meV_per_atom": -3}, "measured": ["Measured at an unlisted temperature: a = 8.810 Å, b = 9.664 Å, c = 14.748 Å, α = 85.42°, β = 85.96° and γ = 86.42° (Angew. Chem. Int. ed. 41, 1232, 2002; COD 1534410). The relaxed volume is 0.6% smaller. In the measured cell, the relaxed fractional coordinates put every atom within 0.12 Å of its measured place.", "Measured: density 4.642 g/cm³ (triclinic, single crystal, calculated from unit cell, X-ray).", "Measured: volume 38.95 Å³/atom (diffraction)."], "structure": {"cell": {"a": 8.802, "b": 9.618, "c": 14.737, "alpha": 85.31, "beta": 86.36, "gamma": 86.73}, "sites": [["Cs", "2i", 0.1755, 0.1376, 0.3581], ["Cs", "2i", 0.1923, 0.6838, 0.8743], ["Cs", "2i", 0.2425, 0.5114, 0.4669], ["Cs", "2i", 0.2537, 0.9934, 0.0262], ["Cs", "2i", 0.2679, 0.7529, 0.2531], ["Cs", "2i", 0.3047, 0.8376, 0.5983], ["Cs", "2i", 0.3047, 0.4228, 0.1128], ["Nb", "2i", 0.3553, 0.1061, 0.7716], ["In", "2i", 0.0693, 0.31, 0.8683], ["In", "2i", 0.0913, 0.2225, 0.6232], ["In", "2i", 0.3698, 0.4524, 0.7044], ["As", "2i", 0.0451, 0.4898, 0.7023], ["As", "2i", 0.0825, 0.0474, 0.7876], ["As", "2i", 0.3861, 0.2984, 0.876], ["As", "2i", 0.4102, 0.2058, 0.6092], ["As", "2i", 0.4859, 0.0993, 0.1919]], "relaxed_in": "r²SCAN+rVV10", "before_relaxation": {"source": "a measured one from the Crystallography Open Database", "space_group": "P-1", "cell": {"a": 8.81, "b": 9.664, "c": 14.748, "alpha": 85.42, "beta": 85.96, "gamma": 86.42}, "sites": [["Cs", "2i", 0.1831, 0.1289, 0.3621], ["Cs", "2i", 0.1896, 0.6842, 0.8749], ["Cs", "2i", 0.2441, 0.509, 0.4658], ["Cs", "2i", 0.2547, 0.9942, 0.0276], ["Cs", "2i", 0.2689, 0.7529, 0.2527], ["Cs", "2i", 0.3021, 0.8342, 0.6011], ["Cs", "2i", 0.3056, 0.4221, 0.1144], ["Nb", "2i", 0.3541, 0.1052, 0.772], ["In", "2i", 0.0679, 0.3095, 0.8676], ["In", "2i", 0.0926, 0.2225, 0.6243], ["In", "2i", 0.3676, 0.4487, 0.7049], ["As", "2i", 0.0438, 0.4899, 0.7024], ["As", "2i", 0.0821, 0.0478, 0.788], ["As", "2i", 0.3838, 0.297, 0.8759], ["As", "2i", 0.4111, 0.2028, 0.61], ["As", "2i", 0.4879, 0.0991, 0.1918]]}}, "notes_on_the_results": {"notes": ["DFT reaches this structure both by itself and after a learned potential has taken the relaxation's first steps. No distortion of lower symmetry was looked for, except any that an order of spins or orbitals brings, so the crystal may be unstable against one.", "Through its 4 As, Nb shares edges with 3 In. Through its 3 As, each In shares edges with 1 Nb and 2 In. That count leaves out Cs.", "The relaxed crystal is itself among the listed phases, one from the Materials Project, and the Materials Project or the COD lists a sample in its space group.", "No moments survive from a start with parallel spins.", "The band gap is indirect, from the zone-boundary point k = (0, 0.5, 0.5) to a point near k = (−0.14, 0.18, 0.43). At their nearest, the two edges' k-points lie 0.22 Å⁻¹ apart. The least direct gap lies at a point near k = (−0.06, 0.29, 0.36). Here k is in the reciprocal axes of the conventional cell."], "on_the_method": {"known_error": "On compounds with a large volume per atom in our tests, it missed measured formation enthalpies by 0.06 eV per atom and volumes by 1.7% on average. Its competing phases and elements may have used any of our builds. Put on one zero, their energies agreed within 0.13 meV per atom in nine of ten, but about one magnetic run in fifty ended in another state."}}, "run_times": {"relaxation_and_ground_state": ["The learned potential PET-MAD, first guess at the structure, which DFT may not use (32 atoms): 14 s on 4 vCPUs (AMD EPYC).", "r²SCAN+rVV10 single point, 2 runs (32 atoms, 8 k-points, spin-polarised): 20 to 21 s each on 16 vCPUs (AMD EPYC).", "r²SCAN+rVV10 relaxation, 3 runs (32 atoms): from 17 s (6 k-points, 5 steps) to 35 s (8 k-points, 7 steps) on 16 vCPUs (AMD EPYC), summing to 85 s.", "r²SCAN+rVV10 single point with band energies, 3 runs (32 atoms, 8 k-points): from 29 s (bands at 30 k-points) to 52 s (bands at 63 k-points) on 16 vCPUs (AMD EPYC), summing to 2.0 min.", "Together these used 66 vCPU-minutes."]}}